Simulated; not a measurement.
{"formula": "NaPbYF6", "space_group": "P4_2nm", "property": "refractive index and optical absorption", "method": {"name": "r²SCAN with spin–orbit coupling, by independent particles, with the shift that would give HSE06's gap without the coupling, and without excitons, local fields or phonons", "program": "dft", "known_error": "In our tests it missed 15 measured gaps of compounds of Tl, Pb or Bi by 0.4 eV on average, mostly too low, and eight refractive indices were 4% too high."}, "notes": ["Each transition is smeared by 0.1 eV, which limits how well an onset is placed.", "In our tests on five halides of Tl or Pb, HSE06's gap with the coupling was 0.4 to 1.0 eV narrower than the measured one.", "The remaining notes are on the crystal's structure and ground state.", "The gap of a halide in r²SCAN is typically 25 to 35% too narrow, by our tests.", "With spin–orbit coupling a gap in r²SCAN is usually too narrow, so it needn't be nearer the real one than the gap without."], "structure": {"cell": {"a": 5.311, "c": 10.969}, "sites": [["Na", "2a", 0, 0, 0], ["Pb", "2a", 0, 0, 0.3312], ["Y", "2a", 0, 0, 0.6645], ["F", "4c", 0.1796, 0.1796, 0.8216], ["F", "4c", 0.1955, 0.1955, 0.5188], ["F", "4c", 0.2082, 0.2082, 0.1624]], "relaxed_in": "r²SCAN", "starting_structure": "a calculated one from the Alexandria database"}, "values": {"refractive_index_at_long_wavelengths": 1.54, "electronic_permittivity": 2.38, "refractive_index_at_589_nm": 1.56, "refractive_index_at_589_nm_by_polarisation": {"across c": 1.55, "along c": 1.58}, "birefringence_at_long_wavelengths": 0.033, "birefringence_at_589_nm": 0.034, "abbe_number": 43, "onset_of_direct_absorption_at_1_per_μm_eV": 6.04, "onset_above_band_gap_eV": 0.0, "onset_of_direct_absorption_at_10_per_μm_eV": 6.05, "direct_absorption_at_589_nm_per_μm": 0, "efficiency_of_an_ideal_solar_cell_0.5_μm_thick_by_direct_absorption_percent": 0.0}, "ground_state": {"method": "r²SCAN", "program": "dft", "energy_above_hull_meV_per_atom": 98, "magnetic_order": "none"}, "notes_on_the_results": {"notes": ["Every transition is moved up by 0.92 eV, which without the coupling would make the least direct gap 6.59 eV, as in HSE06. The coupling narrows r²SCAN's least direct gap by 0.55 eV, to 5.12 eV, which the shift makes 6.04 eV. It narrows r²SCAN's band gap by 0.55 eV, and the same change turns the 6.59 eV in HSE06 into 6.04 eV.", "Up to 13 eV, the mean ε₂, smoothed by 0.1 eV, has peaks of 2.8 at 6.3 eV, 3.3 at 8.3 eV, 2.8 at 10.7 eV and 1.2 at 12.3 eV.", "Without the coupling, by the same functional and shift, absorption would reach 1 per μm at 6.59 eV, which is at its band gap of 6.59 eV; the index at 589 nm would be 1.55; the Abbe number would be 48.1; a film's efficiency would be 0.0%."]}, "run_times": {"this_property": ["r²SCAN single point (18 atoms, 36 k-points): 10 s on 4 vCPUs (Intel Xeon).", "HSE06 single point with band energies (18 atoms, 16 k-points, bands at 3 k-points): 20 s on 16 vCPUs (Intel Xeon).", "r²SCAN+SOC single point with band energies (18 atoms, 36 k-points, with a search for the band edges over many further k-points): 13 s on 16 vCPUs (Intel Xeon).", "r²SCAN+SOC single point with independent-particle optics (18 atoms, 64 k-points, 4,096-point k-mesh for the optics, 306 bands): 40 min on 16 vCPUs (Intel Xeon).", "r²SCAN single point with independent-particle optics (18 atoms, 64 k-points, 4,096-point k-mesh for the optics, 153 bands): 5.2 min on 16 vCPUs (Intel Xeon).", "r²SCAN single point with independent-particle optics (18 atoms, 64 k-points, 153 bands, k·p interpolation between the k-points): 75 s on 4 vCPUs (Intel Xeon).", "Together these used 12 vCPU-hours."]}}